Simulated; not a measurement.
{"formula": "C16H12Cl2O4", "space_group": "P-1", "property": "band gap", "method": {"name": "HSE06, without phonons or spin–orbit coupling, but for the values that name the coupling", "program": "dft", "known_error": "In our tests on crystals of molecules or rare-gas atoms, HSE06's gap was 2 to 4.6 eV narrower than our G₀W₀'s and 3.8 narrower than one measured band gap, though 0.3 above one edge of absorption."}, "notes": ["Coordinates of k are in the reciprocal axes of the conventional cell."], "structure": {"cell": {"a": 7.588, "b": 7.885, "c": 12.512, "alpha": 104.14, "beta": 99.01, "gamma": 91.58}, "sites": [["C", "2i", 0.0487, 0.1053, 0.3764], ["C", "2i", 0.0525, 0.2384, 0.4737], ["C", "2i", 0.1045, 0.7242, 0.483], ["C", "2i", 0.1106, 0.9888, 0.6779], ["C", "2i", 0.1465, 0.3165, 0.1682], ["C", "2i", 0.1735, 0.1468, 0.1122], ["C", "2i", 0.1828, 0.4561, 0.1232], ["C", "2i", 0.2263, 0.3346, 0.528], ["C", "2i", 0.2396, 0.1162, 0.0121], ["C", "2i", 0.2462, 0.4281, 0.0214], ["C", "2i", 0.2647, 0.8179, 0.5358], ["C", "2i", 0.2658, 0.9482, 0.6335], ["C", "2i", 0.2755, 0.2556, 0.9682], ["C", "2i", 0.2831, 0.5709, 0.9678], ["C", "2i", 0.3529, 0.6294, 0.8018], ["C", "2i", 0.3889, 0.5259, 0.6909], ["H", "2i", 0.1013, 0.622, 0.4072], ["H", "2i", 0.115, 0.0934, 0.7528], ["H", "2i", 0.0981, 0.3427, 0.2473], ["H", "2i", 0.1449, 0.0375, 0.1466], ["H", "2i", 0.1728, 0.0759, 0.3452], ["H", "2i", 0.2379, 0.7081, 0.7922], ["H", "2i", 0.2647, -0.0159, 0.9704], ["H", "2i", 0.3308, 0.2335, 0.8919], ["H", "2i", 0.3874, 0.7884, 0.5034], ["H", "2i", 0.4361, 0.6112, 0.643], ["H", "2i", 0.4692, 0.7164, 0.8472], ["H", "2i", 0.4886, 0.4312, 0.7009], ["O", "2i", 0.2222, 0.432, 0.6315], ["O", "2i", 0.2852, 0.7267, 0.0095], ["O", "2i", 0.3153, 0.5046, 0.8635], ["O", "2i", 0.3588, 0.326, 0.4843], ["Cl", "2i", 0.1447, 0.6629, 0.1998], ["Cl", "2i", 0.4665, 0.0628, 0.7028]], "relaxed_in": "r²SCAN+rVV10", "starting_structure": "a measured one from the Crystallography Open Database"}, "values": {"band_gap_eV": 4.38, "gap_type": "indirect", "valence_top_at": "zone-boundary point k = (0, 0.5, 0)", "conduction_bottom_at": "zone-boundary point k = (0.5, 0, 0)", "least_direct_gap_eV": 4.43, "least_direct_gap_at": "zone-boundary point k = (0, 0.5, 0)", "band_gap_with_spin_orbit_eV": 4.38}, "ground_state": {"method": "r²SCAN+rVV10", "program": "dft", "energy_above_hull_meV_per_atom": 244, "band_gap_eV": 3.59, "magnetic_order": "none"}, "notes_on_the_results": {"notes": ["Spin–orbit coupling doesn't change the gap in r²SCAN on this structure, and so is taken not to change HSE06's."]}, "run_times": {"this_property": ["HSE06 single point with band energies (68 atoms, 12 k-points, bands at 6 k-points): 75 s on 32 vCPUs (Intel Xeon).", "r²SCAN single point, 2 runs (68 atoms): 17 s (18 k-points) and 67 s (72 k-points) on 16 vCPUs (Intel Xeon).", "r²SCAN single point with band energies, 3 runs (68 atoms, 18 k-points): from 16 s (bands at 15 k-points) to 59 s (bands at 95 k-points) on 16 vCPUs (Intel Xeon), summing to 1.7 min.", "r²SCAN+SOC single point with band energies (68 atoms, 18 k-points, with a search for the band edges over many further k-points): 96 s on 16 vCPUs (Intel Xeon).", "Together these used 1.9 vCPU-hours.", "Of these, the runs added for a study of the band edges with spin–orbit coupling (methods run: r²SCAN, r²SCAN+SOC) used 75 vCPU-minutes.", "A calculation may also rest on runs that weren't added for it."]}}